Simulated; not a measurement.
{"formula": "Ru2NbAl", "space_group": "Fm-3m", "property": "surface energy and work function", "of": {"face": "(1 0 0)", "termination": "half a plane of Ru, with NbAl at 1.54 Å beneath it as cut"}, "method": {"name": "r²SCAN on a slab", "program": "dft", "known_error": "In our r²SCAN tests, work functions were 0.2 eV too low on average and up to 0.7 (37 faces of 16 crystals), and five elements' mean surface energies within 21% of measurement; compounds' are untested."}, "notes": ["The surface stress is rough: in our test on one face of a metal, it went from 0.8 to 1.9 N/m with the mesh and the thickness.", "The cut leaves half of one plane on each side, and a face that ends in a whole plane can have very different values.", "The cut breaks 21.1 Ru–Al (2.66 Å), 21.1 Ru–Nb (2.66 Å), 21.1 Ru–Ru (3.08 Å) and 10.6 Nb–Al (3.08 Å) bonds per nm², for the two new faces together.", "The slab is bare and stoichiometric. A learned potential (PET-OMat) chose its cut and starting positions, from which r²SCAN relaxed it. A reconstruction may have been missed, and no other thickness was tried."], "values": {"surface_energy_J_per_m2": 3.13, "work_function_eV": 3.6, "tensile_surface_stress_averaged_over_directions_N_per_m": 2.8, "outer_atoms_move_out_from_slab_middle_A": {"Ru": -0.27}}, "structure": {"cell": {"a": 6.154}, "sites": [["Ru", "8c", 0.25, 0.25, 0.25], ["Nb", "4a", 0, 0, 0], ["Al", "4b", 0.5, 0.5, 0.5]], "relaxed_in": "r²SCAN", "starting_structure": "a measured one from the Crystallography Open Database", "slab": {"atoms": 40, "thickness_A": 15.4, "surface_cell": {"a": 6.15, "b": 6.15, "gamma": 90.0}}}, "ground_state": {"method": "r²SCAN", "program": "dft", "energy_above_hull_meV_per_atom": 0, "magnetic_order": "none"}, "notes_on_the_results": {"notes": ["Another cut of this face gives 3.3 J/m², as the mean of its two sides."]}, "run_times": {"this_property": ["The learned potential PET-OMat, first guess at the structure, which DFT may not use (4 atoms): 9 s on 4 vCPUs (AMD EPYC).", "The learned potential PET-OMat, screening and relaxations of candidate slabs, 3 runs (at most 112 atoms): from 19 s (1 face) to 61 s (8 faces) on 16 vCPUs, summing to 1.8 min.", "r²SCAN relaxation in a fixed cell, 6 runs (cell with vacuum): from 16 s (16 atoms, 81 k-points, 5 steps) to 78 s (32 atoms, 45 k-points, 6 steps) on 16 vCPUs (AMD EPYC), summing to 3.8 min.", "r²SCAN single point, 6 runs: from 16 s (20 atoms, 169 k-points, cell with vacuum) to 1.8 min (32 atoms, 104 k-points, cell with vacuum) on 16 vCPUs, summing to 5.1 min.", "r²SCAN single point, 5 runs: from 15 s (4 atoms, 3,211 k-points) to 58 s (4 atoms, 3,510 k-points) on 4 vCPUs (AMD EPYC), summing to 3.2 min.", "Together these used 3.1 vCPU-hours.", "These runs were for 6 cuts of its faces together."]}}